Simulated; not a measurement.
{"formula": "LaRh2Si2", "space_group": "I4/mmm", "property": "orbital make-up of the electronic states", "method": {"name": "r²SCAN, with Löwdin's projections of the states", "program": "our DFT code", "known_error": "In our tests on 61 crystals, our DFT code and VASP agreed within 0.05 eV on a centre and 1 point on a share nine times in ten, but another choice of orbitals often changes a share by 10 to 60% of itself, and typically moves a centre by 0.1 eV, or by 0.3 for an early metal's d and 0.7 for a metal's p."}, "notes": ["Our DFT code projects the states on free atoms' orbitals, made orthogonal by Löwdin's method, and our own script averages over energy, so counts and shares are approximate.", "A shell's centre is the mean energy of the middle 80% of its filled states, over all its element's atoms, and its marks are the means around their 10% and 90% points. Its count includes its share of the bonds, so a formally empty shell has one too.", "Energies are from the Fermi level, and states are counted down to −12 eV, or −17 for La 5d and Si 3p. A shell may have gaps between its marks, so its centre is a mean and needn't be a level. Weight in a distant band can pull a mark far out, and the centre too.", "Densities of states are of both spins, and are converged to about 5%, except beside narrow peaks and in dips. Those at the Fermi level are averaged over about 0.1 eV, so beside a steep edge they take in its tail.", "The rest of the states lies in shells that aren't named, such as most elements' outer s, or in no orbital, as between the atoms. Most metals' empty p shells aren't projected on, so their neighbours' counts and shares take in part of that weight.", "The d shell of La is wide enough to take in part of the neighbours' states, so its weight in the filled states and at the Fermi level can be too high.", "The f shell of La is empty in the free atom, so its count is mixed in from other states, and its weight in the filled states and at the Fermi level depends much on the projection."], "structure": {"cell": {"a": 4.12, "c": 10.384}, "sites": [["La", "2a", 0, 0, 0], ["Rh", "4d", 0, 0.5, 0.25], ["Si", "4e", 0, 0, 0.3695]], "relaxed_in": "r²SCAN", "starting_structure": "a calculated one from the Materials Project"}, "values": {"filled_shells": {"La 5d": {"electrons_per_atom": 2.2, "centre_eV": -2.96, "lower_mark_eV": -8.0, "upper_mark_eV": -0.3}, "La 4f": {"electrons_per_atom": 0.2, "centre_eV": -2.33, "lower_mark_eV": -5.7, "upper_mark_eV": -0.3}, "Rh 4d": {"electrons_per_atom": 8.3, "centre_eV": -3.44, "lower_mark_eV": -5.6, "upper_mark_eV": -1.8}, "Si 3p": {"electrons_per_atom": 2.7, "centre_eV": -3.76, "lower_mark_eV": -6.3, "upper_mark_eV": -1.0}}, "states_at_the_fermi_level_per_eV_per_atom": 0.5, "mean_states_per_eV_per_atom_in_ranges_from_the_fermi_level": {"−1.5 to 0 eV": 0.43, "−0.3 to 0 eV": 0.39, "0 to 0.3 eV": 0.55, "0 to 1.5 eV": 0.55}, "shares_at_the_fermi_level_percent": {"Rh 4d": 35, "La 5d": 31, "Si 3p": 23, "La 4f": 3, "the rest": 9}, "states_at_the_fermi_level_per_eV_per_atom_of_its_element": {"La 5d": 0.76, "La 4f": 0.077, "Rh 4d": 0.43, "Si 3p": 0.28}}, "ground_state": {"method": "r²SCAN", "program": "our DFT code", "energy_above_hull_meV_per_atom": 0, "magnetic_order": "none"}, "notes_on_the_results": {"notes": ["Within 1.5 eV of the Fermi level the density of states, per eV and atom and averaged over about 0.1 eV, is highest (0.92) at +0.60 eV. It stays above half of that from −0.03 to +1.03 eV. Within 1.5 eV of the Fermi level it is lowest (0.25) at the upper end of that range."]}, "run_times": {"this_property": ["Our DFT code, r²SCAN single point with density of states (5 atoms, 9×9×9 k-mesh, 17×17×17 k-mesh for the density of states): 19 s on 4 vCPUs (AMD EPYC)."]}}